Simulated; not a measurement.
{"formula": "CsGa(SeO3)2", "space_group": "C2/m", "property": "lattice thermal conductivity", "of": {"temperature_K": 600}, "method": {"name": "the phonons' Boltzmann equation by relaxation times, with three-phonon and isotope scattering, and wave-like tunnelling between branches, on forces from r²SCAN", "program": "The DFT code and phono3py 4.13, with our own scripts for the force constants", "known_error": "In our tests near 300 K, some in PBEsol, crystals that were too anharmonic for this method or had imaginary modes came out at 0.3 to 4 times the measured value."}, "notes": ["An element's sites are numbered in the order in which the structure lists them.", "Wavevectors q are in the reciprocal axes of the conventional cell.", "The remaining notes are on the crystal's structure and ground state.", "The gap in r²SCAN is typically 20 to 30% too narrow, by our tests."], "caution": "Some of these results are doubtful; see the notes after them.", "structure": {"cell": {"a": 13.901, "b": 5.495, "c": 18.398, "beta": 107.7}, "sites": [["Cs", "2a", 0, 0, 0], ["Cs", "2d", 0, 0.5, 0.5], ["Cs", "4i", 0.0495, 0, 0.7073], ["Ga", "4i", 0.299, 0, 0.6347], ["Ga", "4i", 0.3433, 0, 0.1279], ["Se", "4i", 0.2061, 0, 0.4543], ["Se", "4i", 0.2359, 0, 0.9445], ["Se", "4i", 0.2418, 0, 0.2666], ["Se", "4i", 0.4454, 0, 0.8196], ["O", "4i", 0.1799, 0, 0.5396], ["O", "4i", 0.346, 0, 0.018], ["O", "4i", 0.3449, 0, 0.2355], ["O", "4i", 0.4207, 0, 0.7229], ["O", "8j", 0.0344, 0.2763, 0.8479], ["O", "8j", 0.1332, 0.242, 0.4109], ["O", "8j", 0.2258, 0.2595, 0.6721], ["O", "8j", 0.2429, 0.26, 0.1076]], "relaxed_in": "r²SCAN", "starting_structure": "a measured one from the Crystallography Open Database"}, "values": {"conductivity_W_per_m_K": null}, "ground_state": {"method": "r²SCAN", "program": "dft", "energy_above_hull_meV_per_atom": 0, "magnetic_order": "none"}, "notes_on_the_results": {"notes": ["The conductivity isn't settled, since the fitted force constants give imaginary phonons, among them one of 18i cm⁻¹ at q = (0, 0, 1/2) (in the Brillouin zone of C2/m), with 57% of its kinetic energy on O (27% on O8 and 12% on O2), 22% on Se and 11% on Cs, so the crystal may be unstable at 0 K in this method, though the error from the fit or the k-points can be as large in a soft mode.", "With the imaginary modes simply left out, phono3py gives 0.77 W/(m K) at 600 K, as a mean over directions, with principal values from 0.39 to 1.1. That is by relaxation times and tunnelling, and without four-phonon scattering. It may be far off, and counts as no value. In our test in DFT, five real crystals with modes of up to 110i cm⁻¹ came out at 0.3 to 1.9 times their measured conductivities.", "Its harmonic spectrum, by frozen waves, leaves it unsettled whether any mode is imaginary. The lowest came out at 7i cm⁻¹ at q = (0, 0, 1/2)."]}, "run_times": {"this_property": ["Drawing of randomly displaced supercells: 5 s on 4 vCPUs (Intel Xeon).", "r²SCAN single point, 74 runs: from 14 s (200 atoms, 1 k-point) to 1.7 min (200 atoms, 2 k-points) on 16 vCPUs, summing to 55 min.", "r²SCAN DFPT permittivity and Born charges with their ground state (40 atoms, 15 k-points, further k-points of its own for the field's response): 30 s on 16 vCPUs (AMD EPYC).", "phono3py, harmonic phonons, after a fit of force constants to given forces (40 atoms, 126 q-points): 12 min on 16 vCPUs (AMD EPYC).", "phono3py, phonon Boltzmann transport by relaxation times with three-phonon scattering, after a fit of force constants to given forces (40 atoms, 126 q-points): 19 min on 16 vCPUs (AMD EPYC).", "Together these used 23 vCPU-hours."]}}